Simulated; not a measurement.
{"formula": "SrPtAs", "space_group": "P6_3/mmc", "property": "surface energy and work function", "of": {"face": "(1 0 -1 0)", "termination": "half a plane of Sr, with PtAs at 1.23 Å beneath it as cut"}, "method": {"name": "r²SCAN on a slab", "program": "dft", "known_error": "In our r²SCAN tests, work functions were 0.2 eV too low on average and up to 0.7 (37 faces of 16 crystals), and five elements' mean surface energies within 21% of measurement; compounds' are untested."}, "notes": ["The surface stress is rough: in our test on one face of a metal, it went from 0.8 to 1.9 N/m with the mesh and the thickness.", "The cut leaves half of one plane on each side, and a face that ends in a whole plane can have very different values.", "The cut breaks 15.6 Sr–As (3.34 Å), 15.6 Sr–Pt (3.34 Å) and 5.2 Pt–As (2.46 Å) bonds per nm², for the two new faces together.", "The slab is bare and stoichiometric. A learned potential (PET-OMat) chose its cut and starting positions, from which r²SCAN relaxed it. A reconstruction may have been missed, and no other thickness was tried.", "The values leave out spin–orbit coupling.", "The remaining notes are on the crystal's structure and ground state.", "A real form can lie above another if it is made at high pressure or temperature. DFT can also misrank two forms, as r²SCAN puts rutile above anatase, and hcp Co above bcc."], "caution": "Some of these results are doubtful; see the notes after them.", "values": {"surface_energy_J_per_m2": 1.14, "work_function_eV": 2.44, "tensile_surface_stress_averaged_over_directions_N_per_m": -0.9, "outer_atoms_move_out_from_slab_middle_A": {"Sr": -0.36}}, "structure": {"cell": {"a": 4.264, "c": 9.022}, "sites": [["Sr", "2a", 0, 0, 0], ["Pt", "2c", "1/3", "2/3", 0.25], ["As", "2d", "1/3", "2/3", 0.75]], "relaxed_in": "r²SCAN", "starting_structure": "a calculated one from the Materials Project", "slab": {"atoms": 24, "thickness_A": 14.8, "surface_cell": {"a": 4.26, "b": 9.02, "gamma": 90.0}}}, "ground_state": {"method": "r²SCAN", "program": "dft", "energy_above_hull_meV_per_atom": 15, "magnetic_order": "none"}, "notes_on_the_results": {"notes": ["Those differ slightly, which adds to the error of any difference between the runs, and can by itself fail a check.", "Another cut of this face gives 1.05 J/m².", "The remaining notes are on the crystal's structure and ground state.", "The crystal lies 15 meV per atom above another structure of this formula, one from Alexandria in space group I4_1md."]}, "run_times": {"this_property": ["The learned potential PET-OMat, first guess at the structure, which DFT may not use (6 atoms): 9 s on 4 vCPUs (AMD EPYC).", "The learned potential PET-OMat, screening and relaxations of candidate slabs, 3 runs (at most 112 atoms): from 31 s (1 face) to 3.7 min (13 faces) on 16 vCPUs (AMD EPYC), summing to 5.0 min.", "r²SCAN relaxation in a fixed cell, 4 runs (cell with vacuum): from 37 s (24 atoms, 36 k-points, 5 steps) to 75 s (30 atoms, 36 k-points, 6 steps) on 16 vCPUs (AMD EPYC), summing to 3.7 min.", "r²SCAN single point, 4 runs: from 25 s (12 atoms, 832 k-points) to 58 s (30 atoms, 65 k-points, cell with vacuum) on 16 vCPUs (AMD EPYC), summing to 3.0 min.", "r²SCAN single point, 2 runs (6 atoms): 71 s (1,404 k-points) and 1.7 min (1,495 k-points) on 4 vCPUs (AMD EPYC).", "r²SCAN single point (24 atoms, 104 k-points, cell with vacuum): 69 s on 16 vCPUs (AMD EPYC).", "Together these used 3.6 vCPU-hours.", "These runs were for 4 cuts of its faces together."]}}